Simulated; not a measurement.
{"what": "The least recoil energy that knocks MoF₂ off a surface, as in sputtering and in the ion step of plasma atomic layer etching", "surface": "bare Mo(100), then modified (added F: 8 in the cell, or 10.1 per nm²)", "kick": "It's given to the group MoF₂, led by its Mo, with ligands that it shared with its neighbours, along the outward normal. All its atoms get the same velocity, whereas a real collision usually hits one. Of a recoil of the Mo alone, only 72% would be the motion of the group as a whole, so its threshold could be quite different.", "series": "Other records change the material, its ending, the modifier, its coverage, the kicked atoms or the angle.", "method": "Born–Oppenheimer molecular dynamics in plane-wave PAW DFT, with r²SCAN in VASP, a cutoff of 400 eV and no dipole correction. It has a shifted 2×2 mesh, Gaussian smearing of 0.2 eV, whose free energy it follows, and the PAW files F and Mo.", "search": "The kicked atoms are given one common velocity, and the rest start still, at 0 K. Velocity Verlet moves them on VASP's forces, with no thermostat and a time step that keeps each move under about 0.1 Å. As bonds stretch, the electrons are solved again from spin-polarised starts, and a lower state is taken. A trial near the threshold then goes back to about where that state became the lower. The energy that it still gains is added to the outward motion of the kicked atoms and their ligands. A trial ends once the leading atom has turned back, or has come clear, with whatever it carries, by 2.5 Å more than the covalent radii's sum and at least 4 Å, or by 0.8 Å less once it's over the whole slab and pulled by under 0.2 eV/Å. One that does neither in 1.6 ps or 700 steps, or that nears the slab's next image, counts as not leaving. One that is clear counts as leaving if it has energy to spare. That is its kinetic energy along the normal, less the binding that remains and the numerical drift of the total energy, of which a hot molecule, or one with atoms that weren't kicked, is charged only its rise's share. The binding comes from the slab and the fragment calculated apart, each neutral and as it stands. Kicks are tried until one that takes it off and one that doesn't lie within 6%. That assumes that a stronger kick never does less, which can fail where the atom runs into others or can take them with it. Where that seemed likely, a weaker kick was tried too.", "limits": "This is one site and one direction, and counts only the first flight. What leaves is taken to be neutral, and the electrons stay in their lowest state that was found. Their total spin is free to change, which a real flight may be too quick for, and would then cost more. There are no vibrations, which would spread the threshold, and no spin–orbit coupling, which would lower it for a heavy open-shell atom. It isn't the ion energy at which sputtering begins, since an ion passes on only part of its energy, and that has to be turned outwards.", "check_against_measurements": "Three thresholds in r²SCAN were checked against electron-beam damage. A threshold's largest part is the energy to free an atom, which was checked by 24 elements' cohesive energies, without zero-point or spin–orbit terms. In r²SCAN those are a mean of 0.36 eV (6%) off, and the differences between elements 0.51 eV (25%), of which 94% have the right sign. The three thresholds meet the marks that were set beforehand, but those differences miss theirs, of 20%, so a comparison between elemental solids is rough. Mo's own cohesive energy is 5.70 eV, 16.5% under the measured one (Kittel, 2005). Its bonds to other elements weren't checked.", "slab": "Mo₅₆F₈, over 79 Å². The slab was cut from the bulk crystal, with 7 atomic layers. The lowest 2 are held at the bulk's places. The modified layer is the lowest, in r²SCAN+rVV10 in our DFT code, of those that learned potentials proposed after 13,222 trial structures. A plasma leaves a layer that is less ordered, and often thicker. Its lattice is r²SCAN+rVV10's, from our DFT code. Its free atoms were relaxed in r²SCAN in VASP, to a largest force of 0.02 eV/Å.", "threshold_in_r²SCAN": {"eV": 7.99, "between_eV": [7.789, 8.191], "found": "as the middle of those two kicks, to within 2.5%", "the_Mo_leaves_just_above_it_as": "MoF₂", "ratio_to_the_frozen_removal_energy": 0.99}, "the_kicked_atoms": {"about": "In r²SCAN, before the kick. Bonds are judged by distance, up to 1.25 times the covalent radii's sum, but none is counted between a compound's cations, and only one for an H on a non-metal. Bader's charges scatter by about 0.1 e between like atoms.", "kicked_mass_Da": 133.9, "depth_of_the_Mo_under_the_highest_atom_Å": 1.43, "bonds_to_the_rest_Å": {"Mo–Mo": [2.69, 2.69, 2.69, 2.69, 3.1, 3.14, 3.14, 3.14, 3.14], "F–Mo": [2.12, 2.13]}, "bonds_within_the_group_Å": {"Mo–F": [2.12, 2.13]}, "Bader_charges_e": {"the_kicked_Mo": 0.59, "the_whole_group": -0.73, "mean_of_the_atoms_that_hold_it": {"Mo": 0.28}}}, "frozen_removal_energy": {"about": "The energy to take the kicked atoms far away with every atom frozen, theirs and the slab's, as single points on the r²SCAN structure. The slab and the free atoms are each neutral, and each the lowest that a few starting spins led to. The other methods start from r²SCAN's electronic states, and only rVV10 has long-range dispersion. Nothing relaxes, so it's more than a desorption energy.", "eV": {"r²SCAN": 8.04, "r²SCAN+rVV10": 8.6, "PBEsol": 9.21, "RPBE": 6.89}, "the_methods": "agree that it costs energy", "spread_eV": 2.31, "spread_%_of_r²SCAN's": 28.8, "moments_in_r²SCAN_μB": {"free MoF₂": 4, "the slab that is left": 0.01}}, "trials_in_r²SCAN": [{"kick_eV": 7.789, "outcome": "the Mo turned back", "after_fs": 364, "steps_calculated": 121, "highest_rise_of_the_group's_centre_Å": 3.06, "drift_of_the_total_energy_%_of_the_kick": -1.3}, {"kick_eV": 8.191, "outcome": "MoF₂ leaves", "after_fs": 268, "steps_calculated": 90, "highest_rise_of_the_group's_centre_Å": 3.85, "kinetic_energy_along_the_normal_eV": 0.31, "binding_that_remains_eV": 0.09, "spare_eV": 0.22, "drift_of_the_total_energy_%_of_the_kick": 0.1}, {"kick_eV": 8.597, "outcome": "MoF₂ leaves", "after_fs": 221, "steps_calculated": 73, "highest_rise_of_the_group's_centre_Å": 3.94, "kinetic_energy_along_the_normal_eV": 0.88, "binding_that_remains_eV": 0.15, "spare_eV": 0.78, "drift_of_the_total_energy_%_of_the_kick": -0.6}, {"kick_eV": 9.489, "outcome": "MoF₂ leaves", "after_fs": 146, "steps_calculated": 51, "highest_rise_of_the_group's_centre_Å": 3.44, "kinetic_energy_along_the_normal_eV": 2.13, "binding_that_remains_eV": 0.17, "spare_eV": 1.93, "drift_of_the_total_energy_%_of_the_kick": 0.3}, {"kick_eV": 11.56, "outcome": "MoF₂ leaves", "after_fs": 121, "steps_calculated": 52, "highest_rise_of_the_group's_centre_Å": 3.57, "kinetic_energy_along_the_normal_eV": 4.19, "binding_that_remains_eV": 0.18, "spare_eV": 3.96, "drift_of_the_total_energy_%_of_the_kick": 0.4}], "tests_of_the_method": {"The frozen removal energy in r²SCAN on a shifted 4×4 mesh": {"eV": 8.02, "difference_eV": -0.02, "difference_%": -0.3}}, "structure": {"about": "In Å, with atoms counted from 0.", "cell": [[8.893, 0.0, 0.0], [0.0, 8.893, 0.0], [0.0, 0.0, 24.8]], "symbols": ["Mo", "Mo", "Mo", "Mo", "Mo", "Mo", "Mo", "Mo", "Mo", "Mo", "Mo", "Mo", "Mo", "Mo", "Mo", "Mo", "Mo", "Mo", "Mo", "Mo", "Mo", "Mo", "Mo", "Mo", "Mo", "Mo", "Mo", "Mo", "Mo", "Mo", "Mo", "Mo", "Mo", "Mo", "Mo", "Mo", "F", "F", "F", "F", "Mo", "Mo", "Mo", "Mo", "Mo", "Mo", "Mo", "Mo", "Mo", "Mo", "Mo", "Mo", "Mo", "Mo", "Mo", "Mo", "Mo", "Mo", "Mo", "Mo", "F", "F", "F", "F"], "positions": [[0.0, 2.223, 2.0], [2.223, 4.446, 2.0], [0.0, 6.67, 2.0], [2.223, 0.0, 2.0], [4.446, 2.223, 2.0], [6.67, 4.446, 2.0], [4.446, 6.67, 2.0], [6.67, 0.0, 2.0], [0.0, 0.0, 3.572], [2.223, 2.223, 3.572], [0.0, 4.446, 3.572], [2.223, 6.67, 3.572], [4.446, 0.0, 3.572], [6.67, 2.223, 3.572], [4.446, 4.446, 3.572], [6.67, 6.67, 3.572], [0.0, 6.669, 5.118], [2.223, 0.0, 5.118], [4.446, 6.669, 5.118], [6.669, 0.0, 5.118], [0.0, 4.446, 6.717], [2.223, 6.669, 6.717], [4.446, 4.446, 6.717], [6.669, 6.669, 6.717], [0.0, 2.223, 8.251], [2.223, 4.446, 8.251], [4.446, 2.223, 8.251], [6.669, 4.446, 8.251], [-0.001, 0.0, 9.838], [2.222, 2.223, 9.838], [4.446, 0.0, 9.838], [6.669, 2.224, 9.838], [-0.002, 6.671, 11.346], [2.221, 0.002, 11.346], [4.444, 6.671, 11.346], [6.667, 0.002, 11.346], [7.778, -1.111, 12.777], [1.111, 5.561, 12.777], [3.335, 7.784, 12.777], [5.555, 5.558, 12.777], [0.0, 11.116, 5.118], [2.223, 4.446, 5.118], [4.446, 11.116, 5.118], [6.669, 4.446, 5.118], [0.0, 8.893, 6.717], [2.223, 11.116, 6.717], [4.446, 8.893, 6.717], [6.669, 11.116, 6.717], [0.0, 6.669, 8.251], [2.223, 8.893, 8.251], [4.446, 6.669, 8.251], [6.669, 8.893, 8.251], [0.0, 4.447, 9.838], [2.223, 6.67, 9.838], [4.446, 4.446, 9.838], [6.669, 6.669, 9.838], [-0.002, 11.118, 11.346], [2.221, 4.448, 11.346], [4.444, 11.118, 11.346], [6.667, 4.448, 11.346], [7.781, 3.338, 12.777], [1.109, 10.005, 12.777], [3.332, 12.228, 12.777], [5.558, 10.007, 12.777]], "held_atoms": [0, 1, 2, 3, 4, 5, 6, 7, 8, 9, 10, 11, 12, 13, 14, 15], "kicked_atoms": [32, 36, 37], "direction_of_the_kick": [0, 0, 1], "moves_of_over_0.2_Å_by_the_end_of_the_trial_at_8.191_eV": {"Mo 32": [0.01, -0.01, 4.46], "Mo 35": [-0.24, 0.24, 0.06], "F 36": [-0.17, 0.16, 2.36], "F 37": [0.16, -0.17, 2.3], "Mo 57": [0.24, -0.24, 0.06], "Mo 58": [0.0, 0.0, 0.22], "F 62": [0.03, -0.02, 0.3], "F 63": [-0.02, 0.03, 0.3]}}, "run_times": ["r²SCAN relaxation in VASP (64 atoms): 1,385 s on 32 vCPUs (Intel Xeon).", "single point in VASP (r²SCAN), 8 runs (61 to 64 atoms): 303 to 1,326 s each on 32 vCPUs (AMD EPYC).", "single points of a free atom or molecule in VASP, in several spin states (r²SCAN), 5 runs (3 atoms): 237 to 504 s each on 16 vCPUs (AMD EPYC, Intel Xeon).", "a leg of a r²SCAN trajectory in VASP, 20 runs (64 atoms): 4,569 to 10,432 s each on 32 vCPUs (AMD EPYC, Intel Xeon).", "single points in VASP (r²SCAN, r²SCAN+rVV10, PBEsol, RPBE), 2 runs (61 to 64 atoms): 319 to 420 s each on 32 vCPUs (AMD EPYC, Intel Xeon).", "single points of a free atom or molecule in VASP, in several spin states (r²SCAN, r²SCAN+rVV10, PBEsol, RPBE) (3 atoms): 420 s on 16 vCPUs (AMD EPYC).", "r²SCAN single point in VASP, with Bader's charges by critic2 (64 atoms): 553 s on 32 vCPUs (AMD EPYC)."]}